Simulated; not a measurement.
{"formula": "K6RhF12", "space_group": "P-1", "property": "relaxed structure and formation energy", "method": {"name": "r²SCAN", "program": "dft", "known_error": "On oxides and halides in our tests, it missed measured formation enthalpies by 0.07 eV per atom and volumes by 1% on average. Its competing phases and elements may have used any of our builds. Put on one zero, their energies agreed within 0.13 meV per atom in nine of ten, but about one magnetic run in fifty ended in another state."}, "notes": ["A learned potential took the relaxation's first steps, and DFT finished it. No distortion of lower symmetry was looked for, except any that an order of spins or orbitals brings, so the crystal may be unstable against one.", "The hull is built from a list of measured and predicted phases of these elements, in the same method. Most of those were relaxed by a learned potential and then loosely by DFT, which in a few left the potential's cell as it was.", "In our tests the cohesive energies of 22 transition metals missed by 0.4 eV per atom on average, and a compound carries its elements' errors in proportion.", "A label such as K1 counts that element's sites, in the structure's order.", "The formation energy is relative to bcc K, fcc Rh and F₂ molecules.", "Our list of phases has no other structure of this formula, so none was compared.", "The calculation leaves out spin–orbit coupling, which is strong on Rh, and can change or remove the moments, and with them the order and any gap.", "r²SCAN can choose the wrong magnetic order, or give one to a crystal that really has none."], "caution": "Some of these results are doubtful; see the notes after them.", "structure": {"cell": {"a": 7.182, "b": 7.206, "c": 7.213, "alpha": 101.11, "beta": 93.07, "gamma": 105.15}, "sites": [["K", "2i", 0.1198, 0.536, 0.2776], ["K", "2i", 0.2694, 0.1714, 0.6415], ["K", "2i", 0.4724, 0.7472, 0.8072], ["Rh", "1a", 0, 0, 0], ["F", "2i", 0.041, 0.2508, 0.9362], ["F", "2i", 0.1125, 0.1234, 0.2539], ["F", "2i", 0.2079, 0.4839, 0.5994], ["F", "2i", 0.2564, 0.9872, 0.9299], ["F", "2i", 0.4021, 0.8702, 0.4864], ["F", "2i", 0.446, 0.5724, 0.1036]], "relaxed_in": "r²SCAN", "before_relaxation": {"source": "a calculated one from the Alexandria database", "space_group": "R-3", "cell": {"a": 11.278, "c": 10.684}, "sites": [["K", "18f", 0.0529, 0.2514, 0.6467], ["Rh", "3a", 0, 0, 0], ["F", "18f", 0.0486, 0.1598, 0.8987], ["F", "18f", 0.0486, 0.2408, 0.4002]]}}, "values": {"formation_energy_eV_per_atom": -2.39, "energy_above_hull_meV_per_atom": 37, "cohesive_energy_eV_per_atom": 3.5, "band_gap_eV": 0.62, "gap_is_direct": true, "least_direct_gap_eV": 0.62, "density_g_per_cm3": 2.67, "volume_Å3_per_atom": 18.5, "magnetic_order": "ferromagnetic", "kind_of_order_is_decided_in_this_method": false, "net_moment_μB_per_formula_unit": 3.0, "dimensions_of_bonding": 3, "is_polar": false, "nearest_neighbours_Å": {"Rh–F": 1.9, "F–F": 1.97, "K–F": 2.48}, "neighbours": {"K1 and K3": "7 F at 2.48 to 2.97 Å", "K2": "8 F (7 at 2.48 to 2.88 and 1 at 3.23 Å)", "Rh": "6 F (2 at 1.90, 2 at 1.91 and 2 at 1.96 Å) [RhF₆ octahedron]", "F1 and F4": "1 Rh at 1.90 to 1.96 Å and 3 K at 2.67 to 2.82 Å", "F2": "1 Rh at 1.91 Å and 4 K at 2.88 to 3.23 Å", "F3": "4 K (2 at 2.48, 1 at 2.50 and 1 at 2.54 Å)", "F5 and F6": "1 F at 1.97 to 1.99 Å and 4 K at 2.65 to 2.81 Å"}, "shortest_distances_of_other_pairs_Å": {"K–Rh": 3.53, "K–K": 3.78}, "lowest_mixture_of_other_formulas": [{"formula": "K2RhF6", "space_group": "P-3m1", "share_of_atoms": 0.474, "formation_energy_eV_per_atom": -2.457, "structure_is_from": "the Materials Project"}, {"formula": "KF2", "space_group": "I4/mmm", "share_of_atoms": 0.316, "formation_energy_eV_per_atom": -2.048, "structure_is_from": "our own calculations"}, {"formula": "KF", "space_group": "Fm-3m", "share_of_atoms": 0.21, "formation_energy_eV_per_atom": -2.929, "structure_is_from": "the Materials Project"}], "energy_above_that_mixture_meV_per_atom": 37}, "notes_on_the_results": {"notes": ["The crystal's relaxation moved far from the starting structure.", "The crystal's relaxation began in space group R-3 with 19 atoms in the primitive cell, and didn't keep that symmetry.", "The magnetic order is undecided, since the lowest states are too close to rank with confidence.", "The starting structure's symmetry leaves electrons in a partly filled degenerate level, so strains that split it were tried too, and led to this state.", "The band gap is direct, at the zone-boundary point k = (0, 0.5, −0.5). Both edges of the gap belong to the minority spin. Here k is in the reciprocal axes of the conventional cell.", "Without a U, the gap in r²SCAN of a compound with moments on an open d shell can be several times too narrow."]}, "run_times": {"relaxation_and_ground_state": ["The learned potential PET-MAD, first guess at the structure, which DFT may not use (19 atoms): 17 s on 4 vCPUs (AMD EPYC).", "r²SCAN single point (19 atoms, 28 k-points, spin-polarised): 1.9 min on 4 vCPUs (Intel Xeon).", "r²SCAN single point, 4 runs (spin-polarised): from 20 s (19 atoms, 54 k-points, light settings) to 1.7 min (19 atoms, 275 k-points) on 16 vCPUs (Intel Xeon), summing to 2.9 min.", "r²SCAN relaxation (19 atoms, 5×5×5 k-mesh, spin-polarised, 7 steps): 2.4 min on 16 vCPUs (Intel Xeon).", "r²SCAN single point (19 atoms, 54 k-points, light settings): 15 s on 4 vCPUs (Intel Xeon).", "r²SCAN single point, 17 runs (spin-polarised): from 13 s (19 atoms, 36 k-points, light settings) to 96 s (76 atoms, 16 k-points, light settings) on 16 vCPUs (Intel Xeon), summing to 11 min.", "r²SCAN relaxation, 4 runs (spin-polarised): from 44 s (19 atoms, 60 k-points, 2 steps) to 5.6 min (19 atoms, 120 k-points, 18 steps) on 16 vCPUs (Intel Xeon), summing to 10 min.", "r²SCAN single point with band energies, 2 runs (19 atoms, 120 k-points, spin-polarised): 47 s (bands at 61 k-points) and 56 s (bands at 205 k-points) on 16 vCPUs (Intel Xeon).", "Together these used 7.8 vCPU-hours."]}}